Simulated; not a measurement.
{"material": "amorphous SiO₂/largely crystalline HfO₂ with an oxide layer of 75% Ge and 25% Pr", "family": "dipole layers between amorphous silica and largely crystalline hafnia", "design": {"dopant": "Ge", "codopant": "Pr", "share": 25}, "added_cations_1e14_per_cm2": {"Ge": 5.44, "Pr": 1.81}, "method": "Learned potentials made this structure. NEP89 quenched the two films, and PET-MAD relaxed them, and then, with every mass set to 25 u, melted the middle of the stack at 5000 K, held it at 3200 K for 4.5 ps, cooled it to 1400 K in 9 ps and then to 100 K, and relaxed it. r²SCAN in our DFT code at 500 eV (PAW, Γ point, dipole correction) then relaxed it for up to 12 steps, towards 0.12 eV/Å. Atoms tagged 0 stayed where the potentials put them, and those tagged 2 moved as one body. The undoped stacks' and crystalline oxides' values were calculated beforehand in our DFT code, with the same PAW files. A threshold shift is the vacuum step of a blank, which is the same stack with a layer of HfO₂, less this stack's. The learned potential is poor for open 4f shells, so it melted La in place of Pr, and only the DFT relaxation tells the two apart. There Pr is trivalent, with its 4f electrons held in the core, so their levels are left out of the gap.", "check_against_measurements": "This method missed its check: for six elements, differences between mean shifts were 0.32 V off, where 0.25 was allowed and predicting no change gives 0.44. That supports a large change's direction, and not its size. The other quantities are unchecked. No measured shift was compared for Ge. No measured shift was compared for Pr.", "limits": "There is no silicon channel, gate metal or fixed charge, and the layer was put at the interface by hand. The potentials have no explicit long-range electrostatics. PET-MAD's energies favour large dipoles more than r²SCAN's do, so it probably exaggerates differences between layers. The slab's free faces can set its gap. The melt's height is fixed by an assumed volume for each oxide, which the added thickness mostly repeats.", "note": "This is one small glass. Its step scatters from glass to glass by 0.6 to 1.2 V, depending on the layer, so only the mean of many is a prediction. A state's shares are as our DFT code divides it among the atoms, and another division would give other shares.", "caution": "Some of these results are doubtful; see the notes after them.", "zero_of_the_shifts": "The blank only adds HfO₂ to HfO₂, which should shift nothing, yet its vacuum step lies 0.26 ± 0.05 V from that of the stack with no layer, for an unknown cause. So the zero of these shifts is unsure by about that much, and those from the blank were mostly more negative than the measured ones. This layer's mean shift is negative from the blank and positive from the stack with no layer, so the calculation doesn't show which way it moves a threshold.", "threshold_shift_of_all_cells_V": {"mean": -0.194, "standard_error": 0.071, "cells": 126, "mean_from_the_stack_with_no_layer": 0.079}, "r2SCAN": {"vacuum_step_hafnia_less_silica_eV": -0.629, "slab_gap_eV": 3.714, "highest_filled_state_shares": {"O": 0.95, "Si": 0.0, "Hf": 0.05, "Ge": 0.0, "Pr": 0.0}, "lowest_empty_state_shares": {"O": 0.63, "Si": 0.03, "Hf": 0.09, "Ge": 0.23, "Pr": 0.02}, "threshold_shift_V": -1.048, "largest_force_left_eV_per_angstrom": 0.044, "dopants": {"Ge": {"effective_coordination_number": 3.88, "oxygen_bond_angstrom": 1.76, "share_of_its_oxygens_on_Si": 0.25, "share_of_its_oxygens_on_Hf": 0.4}, "Pr": {"effective_coordination_number": 4.05, "oxygen_bond_angstrom": 2.299, "share_of_its_oxygens_on_Si": 0.22, "share_of_its_oxygens_on_Hf": 0.44}}, "Si_O_Si_bridges": 43, "oxygens_on_one_Si": 10, "O_O_bonds": 0}, "structure_from_the_learned_potentials": {"cell_angstrom": [10.5, 10.5, 29.0], "elements": "O O O O Si O O Si Si Si O O Si O O O O Si Si O O O O O Si Si O Si O O O O O Si Si Si O Si Si Si Si O O O O O O Si O O O O O O O O O O Si Si Si O O Si O O Si O O O Si O O O Hf O O Hf O O O Hf O O Hf O Hf Hf O O O O Hf Hf Hf O O O Hf Hf O O O O O O O Hf Hf Hf Hf O O Hf Hf O O O O Hf O O Hf Hf O Hf O Hf O O O Hf O O O O O O Hf O O O O O Ge Pr Ge Pr O Ge Ge Ge O O O O O O O O O O O Ge O O O", "tags": "01001011111001110110111010011010100000000111001001101010000100000110111021211212122221222112111221122222221111111222111112112112121212122222121111111111111111111111111", "positions_angstrom": [[6.782, 2.084, 7.376], [9.702, 8.157, 10.434], [2.41, 1.189, 8.174], [6.141, 0.869, 5.137], [1.457, 5.862, 12.02], [6.708, 7.78, 6.405], [8.012, 2.912, 16.034], [0.61, 0.464, 13.372], [10.251, 4.858, 9.66], [5.299, 7.588, 15.453], [2.95, 5.368, 12.314], [4.824, 8.987, 5.258], [7.979, 6.825, 6.823], [5.721, 10.401, 12.374], [4.862, 6.409, 9.188], [1.195, 7.45, 12.084], [10.348, 5.186, 8.058], [2.468, 0.461, 9.622], [8.566, 7.242, 9.735], [9.706, 1.882, 7.779], [0.073, 9.784, 12.373], [6.767, 7.733, 14.81], [0.102, 1.826, 12.49], [5.014, 4.557, 7.574], [5.209, 10.409, 10.846], [10.426, 5.354, 6.443], [1.465, 5.712, 5.991], [10.495, 1.884, 10.872], [2.092, 9.416, 9.247], [2.702, 5.34, 8.269], [10.01, 3.366, 10.316], [10.083, 3.88, 5.886], [10.425, 0.592, 14.783], [9.359, 0.531, 8.613], [7.016, 2.098, 5.764], [4.957, 0.007, 5.865], [5.346, 5.989, 5.315], [6.513, 0.741, 8.233], [1.21, 9.049, 7.897], [5.143, 7.518, 5.925], [9.977, 2.309, 6.232], [8.895, 5.658, 10.108], [7.109, 7.455, 10.326], [2.239, 0.156, 13.535], [9.336, 6.486, 5.948], [7.905, 10.429, 8.252], [3.741, 0.545, 10.581], [2.366, 6.455, 7.142], [0.948, 1.643, 5.898], [5.023, 8.864, 10.344], [6.121, 0.838, 9.814], [7.331, 5.355, 7.012], [0.003, 3.688, 15.485], [8.602, 1.874, 5.424], [4.18, 4.186, 10.314], [1.222, 7.476, 7.687], [6.362, 3.542, 5.363], [3.753, 7.246, 6.788], [2.174, 0.802, 6.578], [5.501, 7.329, 10.349], [5.979, 4.816, 6.293], [10.334, 9.829, 8.172], [5.356, 10.391, 7.462], [4.13, 4.898, 8.89], [1.809, 9.721, 6.549], [5.155, 6.466, 11.677], [4.429, 5.001, 11.78], [3.577, 0.885, 5.757], [9.383, 0.91, 10.189], [5.382, 4.066, 12.608], [10.277, 8.269, 11.969], [8.545, 7.534, 8.143], [7.447, 5.604, 22.037], [7.461, 4.651, 18.221], [2.195, 6.723, 22.334], [2.14, 6.959, 20.188], [3.951, 1.878, 18.206], [9.197, 1.471, 22.335], [7.177, 2.009, 13.255], [7.445, 8.13, 21.845], [0.325, 7.169, 18.152], [3.945, 4.139, 23.434], [3.937, 2.883, 21.85], [5.696, 8.096, 23.796], [2.195, 1.474, 22.335], [9.206, 1.828, 20.21], [5.697, 6.722, 22.328], [3.945, 9.388, 23.431], [2.198, 5.289, 23.863], [4.209, 8.708, 14.953], [9.485, 6.911, 20.289], [0.442, 8.129, 21.847], [5.592, 0.631, 18.621], [3.909, 3.124, 19.795], [2.18, 0.534, 18.456], [5.699, 5.288, 23.857], [0.444, 2.88, 21.852], [4.003, 9.886, 18.363], [8.636, 7.186, 14.737], [5.696, 1.472, 22.333], [9.196, 2.844, 23.805], [2.193, 8.096, 23.803], [5.696, 0.036, 23.86], [2.197, 0.038, 23.861], [3.945, 0.357, 22.041], [7.445, 2.88, 21.849], [4.665, 6.14, 14.894], [9.169, 5.769, 18.618], [7.53, 3.038, 19.68], [0.371, 3.019, 19.672], [3.74, 8.355, 19.634], [2.842, 7.604, 17.861], [0.568, 9.686, 17.974], [0.445, 9.385, 23.432], [7.446, 9.384, 23.43], [9.196, 0.034, 23.862], [4.691, 0.98, 14.736], [2.078, 9.57, 19.983], [2.36, 10.169, 16.26], [1.263, 8.398, 16.648], [9.163, 4.256, 19.975], [7.446, 0.355, 22.043], [1.976, 5.805, 18.505], [5.876, 5.9, 18.474], [9.195, 8.093, 23.8], [0.294, 8.504, 19.768], [2.294, 4.272, 19.791], [7.447, 4.138, 23.43], [5.636, 1.7, 20.259], [9.195, 5.287, 23.859], [1.853, 6.036, 15.931], [0.446, 4.136, 23.436], [2.191, 1.721, 20.196], [5.695, 2.847, 23.801], [1.421, 1.401, 10.388], [0.446, 0.353, 22.042], [0.448, 5.602, 22.043], [2.194, 2.847, 23.807], [9.198, 6.721, 22.33], [3.937, 8.132, 21.847], [0.661, 1.841, 18.08], [3.945, 5.606, 22.042], [7.261, 10.497, 15.196], [5.465, 7.282, 17.034], [3.402, 10.318, 14.836], [7.56, 3.839, 12.332], [6.289, 0.673, 13.933], [9.065, 0.908, 16.503], [5.577, 4.2, 19.71], [3.566, 5.269, 15.878], [8.826, 4.312, 15.619], [7.562, 8.544, 19.972], [0.638, 5.179, 13.274], [7.278, 1.58, 18.226], [8.344, 5.155, 14.121], [3.893, 5.035, 17.597], [8.955, 5.89, 16.441], [6.087, 9.444, 19.704], [1.006, 5.388, 10.537], [9.163, 7.575, 12.893], [7.504, 7.187, 18.831], [0.364, 4.624, 18.227], [9.004, 9.461, 19.766], [1.251, 4.639, 14.819], [5.198, 6.886, 20.059], [2.854, 3.914, 14.988], [10.169, 8.209, 15.52]]}, "structure_after_r2SCAN": {"cell_angstrom": [10.5, 10.5, 29.0], "elements": "O O O O Si O O Si Si Si O O Si O O O O Si Si O O O O O Si Si O Si O O O O O Si Si Si O Si Si Si Si O O O O O O Si O O O O O O O O O O Si Si Si O O Si O O Si O O O Si O O O Hf O O Hf O O O Hf O O Hf O Hf Hf O O O O Hf Hf Hf O O O Hf Hf O O O O O O O Hf Hf Hf Hf O O Hf Hf O O O O Hf O O Hf Hf O Hf O Hf O O O Hf O O O O O O Hf O O O O O Ge Pr Ge Pr O Ge Ge Ge O O O O O O O O O O O Ge O O O", "tags": "01001011111001110110111010011010100000000111001001101010000100000110111021211212122221222112111221122222221111111222111112112112121212122222121111111111111111111111111", "positions_angstrom": [[6.782, 2.084, 7.376], [9.633, 8.185, 10.385], [2.41, 1.189, 8.174], [6.141, 0.869, 5.137], [1.264, 5.943, 11.97], [6.708, 7.78, 6.405], [7.494, 2.968, 15.913], [0.219, 0.523, 13.373], [10.17, 4.909, 9.642], [4.715, 7.565, 15.165], [2.771, 5.483, 12.231], [4.824, 8.987, 5.258], [7.979, 6.825, 6.823], [5.55, 10.296, 12.34], [4.861, 6.396, 9.166], [0.937, 7.505, 12.216], [10.348, 5.186, 8.058], [2.401, 0.477, 9.63], [8.491, 7.255, 9.732], [9.706, 1.882, 7.779], [-0.318, 9.81, 12.414], [6.174, 7.693, 14.509], [-0.155, 1.888, 12.458], [5.014, 4.557, 7.574], [5.116, 10.382, 10.8], [10.426, 5.354, 6.443], [1.465, 5.712, 5.991], [10.405, 1.933, 10.852], [2.069, 9.425, 9.254], [2.702, 5.34, 8.269], [9.998, 3.414, 10.274], [10.083, 3.88, 5.886], [10.02, 0.636, 14.772], [9.359, 0.531, 8.613], [7.016, 2.098, 5.764], [4.957, 0.007, 5.865], [5.346, 5.989, 5.315], [6.513, 0.741, 8.233], [1.21, 9.049, 7.897], [5.143, 7.518, 5.925], [9.977, 2.309, 6.232], [8.774, 5.654, 10.058], [7.031, 7.513, 10.295], [1.858, 0.29, 13.406], [9.336, 6.486, 5.948], [7.905, 10.429, 8.252], [3.682, 0.589, 10.567], [2.366, 6.455, 7.142], [0.948, 1.643, 5.898], [4.91, 8.856, 10.267], [6.077, 0.822, 9.808], [7.331, 5.355, 7.012], [-0.556, 3.707, 15.259], [8.602, 1.874, 5.424], [4.121, 4.2, 10.317], [1.222, 7.476, 7.687], [6.362, 3.542, 5.363], [3.753, 7.246, 6.788], [2.174, 0.802, 6.578], [5.434, 7.335, 10.34], [5.979, 4.816, 6.293], [10.334, 9.829, 8.172], [5.356, 10.391, 7.462], [4.13, 4.898, 8.89], [1.809, 9.721, 6.549], [5.076, 6.461, 11.658], [4.257, 5.045, 11.796], [3.577, 0.885, 5.757], [9.303, 0.956, 10.167], [5.12, 4.062, 12.667], [10.01, 8.289, 11.978], [8.545, 7.534, 8.143], [6.667, 5.786, 21.757], [6.716, 4.805, 17.951], [1.415, 6.905, 22.054], [1.362, 7.126, 19.917], [3.203, 2.041, 17.916], [8.417, 1.653, 22.055], [6.92, 1.899, 13.235], [6.665, 8.312, 21.565], [-0.379, 7.315, 17.871], [3.165, 4.321, 23.154], [3.157, 3.064, 21.571], [4.916, 8.277, 23.517], [1.415, 1.656, 22.055], [8.455, 1.995, 19.93], [4.917, 6.903, 22.049], [3.164, 9.57, 23.152], [1.418, 5.471, 23.584], [3.633, 8.671, 14.629], [8.722, 7.097, 20.008], [-0.338, 8.311, 21.568], [4.863, 0.793, 18.329], [3.173, 3.295, 19.506], [1.47, 0.697, 18.202], [4.918, 5.469, 23.577], [-0.337, 3.062, 21.572], [3.266, 10.05, 18.185], [8.071, 7.202, 14.478], [4.916, 1.654, 22.054], [8.416, 3.026, 23.525], [1.413, 8.278, 23.523], [4.915, 0.218, 23.58], [1.416, 0.22, 23.581], [3.165, 0.539, 21.761], [6.665, 3.061, 21.569], [4.093, 6.089, 14.679], [8.431, 5.921, 18.359], [6.774, 3.201, 19.402], [-0.377, 3.185, 19.417], [2.983, 8.508, 19.392], [2.161, 7.716, 17.614], [-0.138, 9.847, 17.641], [-0.335, 9.567, 23.152], [6.666, 9.566, 23.15], [8.416, 0.216, 23.582], [4.366, 0.89, 14.679], [1.306, 9.734, 19.71], [1.87, 10.211, 16.05], [0.635, 8.533, 16.388], [8.406, 4.426, 19.718], [6.666, 0.537, 21.763], [1.245, 5.937, 18.244], [5.149, 6.042, 18.266], [8.415, 8.275, 23.52], [-0.446, 8.657, 19.481], [1.551, 4.439, 19.55], [6.667, 4.32, 23.15], [4.856, 1.857, 19.969], [8.415, 5.469, 23.579], [1.286, 6.02, 15.728], [-0.334, 4.318, 23.156], [1.45, 1.896, 19.918], [4.915, 3.029, 23.522], [1.325, 1.389, 10.397], [-0.334, 0.535, 21.762], [-0.332, 5.784, 21.763], [1.414, 3.028, 23.527], [8.418, 6.903, 22.05], [3.157, 8.314, 21.567], [-0.076, 1.989, 17.834], [3.165, 5.788, 21.762], [6.902, 10.359, 15.159], [4.792, 7.348, 16.758], [2.977, 10.328, 14.681], [7.242, 3.707, 12.187], [5.987, 0.594, 13.903], [8.53, 0.966, 16.471], [4.86, 4.358, 19.514], [3.002, 5.274, 15.715], [8.286, 4.347, 15.418], [6.828, 8.707, 19.693], [0.352, 5.082, 13.02], [6.558, 1.724, 17.977], [7.925, 5.142, 13.853], [3.234, 5.119, 17.454], [8.313, 5.951, 16.188], [5.38, 9.623, 19.408], [0.891, 5.575, 10.444], [8.786, 7.528, 12.684], [6.77, 7.343, 18.564], [-0.376, 4.763, 17.982], [8.269, 9.622, 19.418], [0.745, 4.595, 14.642], [4.467, 7.073, 19.82], [2.332, 3.86, 14.892], [9.613, 8.198, 15.223]]}, "notes_on_the_results": {"known_limit": "Where our DFT code holds a lanthanide's 4f shell in the core, it uses pslibrary's PAW files with an added f projector. That projector was set by agreement with VASP, so a repeat in VASP isn't wholly independent. "}, "run_times": ["melt and quench of 2 cells with the learned potential PET-MAD, 64 runs (167 atoms): 2,354 to 7,652 s each on 4 vCPUs (AMD EPYC, Intel Xeon).", "r²SCAN relaxation in our DFT code, 128 runs (167 atoms): 115 to 1,089 s each on 16 vCPUs (AMD EPYC, Intel Xeon).", "HSE06 single point in our DFT code, 4 runs (167 atoms): 449 to 905 s each on 16 vCPUs (AMD EPYC, Intel Xeon)."]}